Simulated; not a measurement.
{"formula": "Ti2SnC", "space_group": "P6_3/mmc", "property": "a first look at the mean thermal expansion and, from orthorhombic up, each axis's", "method": {"name": "quasi-harmonic phonons in a learned potential, starting from the crystal as relaxed in r²SCAN", "program": "the learned potential PET-OMAD", "settings": {"potential": "PET-OMAD"}, "run_in": "PET-OMAD", "by_quantity": ["bulk modulus: PET-OMAD, Reuss's bound at 300 K, on a structure that the potential relaxed and DFT didn't", "Grüneisen parameter: PET-OMAD, quasi-harmonic to first order, on a structure that the potential relaxed and DFT didn't, at 300 K", "heat capacity: PET-OMAD, quasi-harmonic to first order, at constant pressure, on a structure that the potential relaxed and DFT didn't, at 300 K", "linear thermal expansion: PET-OMAD, quasi-harmonic to first order, on a structure that the potential relaxed and DFT didn't, at 300 K; a mean over directions"], "in_general": "The potential, not DFT, relaxes the crystal, whose phonons are calculated with it pulled and pushed. Grüneisen's relation gives the expansion, at the volume of 0 K. A potential's phonons can change erratically with strain. Which axis expands most is often wrong. The potential gives the forces and stresses. Our own scripts relax the crystal and take its compliance and force constants by finite differences, phonopy interpolates those, and the scripts sum over the modes.", "caveats": ["The phonons are on a dense mesh, with the crystal pulled and pushed a little. The axes are those of its cell in P6_3/mmc, with a = 3.14 and c = 13.64 Å. The values along them are very unsure: the length of our pulls alone can part two equivalent directions by 10 × 10⁻⁶/K, as it did when hcp Zr was treated as orthorhombic.", "In our test PET-OMAD ranked the axes rightly for only 11 of 22 crystals. It leaves out electrons, spins, defects, melting and other changes of phase, and any anharmonicity beyond the modes' shift with strain.", "This first-order formula was chosen here over the full quasi-harmonic one because it matched measured expansions better, and this crystal may have been among those compared."]}, "notes": ["Thermal expansion, quasi-harmonic to first order, in the learned potential PET-OMAD, which learned PBEsol. The potential itself relaxed the crystal, to 14.53 Å³ per atom, and every value here is for that structure, which DFT didn't relax. The phonons are on a dense mesh, with the crystal pulled and pushed a little. The axes are those of its cell in P6_3/mmc, with a = 3.14 and c = 13.64 Å. The values along them are very unsure: the length of our pulls alone can part two equivalent directions by 10 × 10⁻⁶/K, as it did when hcp Zr was treated as orthorhombic. In our test PET-OMAD ranked the axes rightly for only 11 of 22 crystals. It leaves out electrons, spins, defects, melting and other changes of phase, and any anharmonicity beyond the modes' shift with strain."], "structure": {"cell": {"a": 3.163, "c": 13.737}, "sites": [["Ti", "4f", "1/3", "2/3", 0.5809], ["Sn", "2c", "1/3", "2/3", 0.25], ["C", "2a", 0, 0, 0]], "relaxed_in": "r²SCAN", "starting_structure": "a calculated one from the Materials Project"}, "values": {"mean_linear_thermal_expansion_at_300_K_by_a_learned_potential_in_10⁻⁶/K": 10.2, "mean_linear_thermal_expansion_from_300_to_1000_K_by_a_learned_potential_in_10⁻⁶/K": null, "mean_Grüneisen_parameter_at_300_K_by_a_learned_potential": 1.75, "thermal_pressure_coefficient_at_300_K_by_a_learned_potential_in_MPa/K": 4.05, "Reuss_bulk_modulus_at_300_K_by_a_learned_potential_in_GPa": "130.5 (and 134.8 at 0 K without vibrations)", "heat_capacity_at_constant_pressure_at_300_K_by_a_learned_potential_in_J/(K·mol_of_atoms)": 20.8, "thermal_expansion_along_a_at_300_K_by_a_learned_potential_in_10⁻⁶/K": 5.9, "thermal_expansion_along_b_at_300_K_by_a_learned_potential_in_10⁻⁶/K": 5.9, "thermal_expansion_along_c_at_300_K_by_a_learned_potential_in_10⁻⁶/K": 18.7}, "notes_on_the_results": {"notes": ["At 300 K the mean linear coefficient is 10.2 × 10⁻⁶/K: 5.9 across c and 18.7 along c. The mean coefficient is 5.7 at 100 K, 8.9 at 200 K, 10.8 at 400 K, 11.2 at 500 K and 11.5 at 700 K. By 1000 K its length along an axis has changed by over 1.7%, beyond which this first-order theory isn't trusted. At face value, and if the crystal stays solid, it gives an average of 11.3 from 300 to 1000 K, which isn't counted as a result. The modes and the stiffness are kept as at 0 K, so a real crystal's coefficient usually rises further when hot.", "At 300 K the coefficient is the mean Grüneisen parameter, 1.75, times the heat capacity, 2.32 J/(K cm³), over three times the bulk modulus, 132.6 GPa by Reuss's bound, all at the volume that zero-point motion gives at 0 K. The first two multiply to the thermal pressure coefficient, by which the pressure rises at fixed volume: 4.05 MPa/K.", "The lowest third of the modes, at 127 cm⁻¹ on average and with 72% of their kinetic energy on Sn, have a Grüneisen parameter of 2.31, and add 5.3 × 10⁻⁶/K to the mean coefficient. For the middle third (253 cm⁻¹, 95% on Ti) those are 1.46 and 3.1, and for the highest (522 cm⁻¹, 70% on C) 1.26 and 1.8.", "If the cell were held, the thermal pressure would grow by 3.39 across c and 5.21 along c, in MPa/K. The compliances that turn that into strain, at the volume of 0 K, are S₁₁ + S₁₂ = 3.62, S₁₃ = −1.22 and S₃₃ = 5.18 per TPa.", "Zero-point motion changes the static crystal's volume by +0.66%, and warming to 300 K by a further +0.59%. That takes the bulk modulus from the static crystal's 134.8 GPa to 130.5. The heat capacity at 300 K is 20.4 J/(K·mol of atoms) at constant volume, and 20.8 at constant pressure."]}, "run_times": {"this_calculation": ["The learned potential PET-OMAD, relaxation (8 atoms): 9 s on 4 vCPUs (AMD EPYC).", "The learned potential PET-OMAD, relaxation, and quasi-harmonic phonons in supercells (8-atom unit cell): 97 s on 4 vCPUs (AMD EPYC).", "Together these used 7.1 vCPU-minutes."]}}